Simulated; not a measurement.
{"formula": "CsUO3Br", "space_group": "P2_1/m", "property": "refractive index and optical absorption", "method": {"name": "r²SCAN with spin–orbit coupling, by independent particles, with the shift that would give HSE06's gap without the coupling, and without excitons, local fields or phonons", "program": "dft", "known_error": "In our tests it missed 15 measured gaps of compounds of Tl, Pb or Bi by 0.4 eV on average, mostly too low, and eight refractive indices were 4% too high."}, "notes": ["Each transition is smeared by 0.1 eV, which limits how well an onset is placed.", "The onsets share the error of HSE06's gap.", "The remaining notes are on the crystal's structure and ground state.", "Where empty 5f levels set the gap, that in r²SCAN+rVV10 can be far narrower than a hybrid functional's, and we haven't tested it against measurement.", "With spin–orbit coupling a gap in r²SCAN+rVV10 is usually too narrow, so it needn't be nearer the real one than the gap without."], "caution": "Some of these results are doubtful; see the notes after them.", "structure": {"cell": {"a": 7.74, "b": 4.164, "c": 9.019, "beta": 104.52}, "sites": [["Cs", "2e", 0.1364, 0.25, 0.2365], ["U", "2e", 0.3897, 0.25, 0.8343], ["O", "2e", 0.1766, 0.25, 0.8875], ["O", "2e", 0.5502, 0.25, 0.0815], ["O", "2e", 0.5917, 0.25, 0.7677], ["Br", "2e", 0.7671, 0.25, 0.4187]], "relaxed_in": "r²SCAN+rVV10", "starting_structure": "a calculated one, made by putting other elements into a structure from the Materials Project or the Crystallography Open Database and relaxing it with the learned potential PET-OMat"}, "values": {"refractive_index_at_long_wavelengths": 1.88, "electronic_permittivity": 3.52, "refractive_index_at_589_nm": 1.94, "refractive_index_at_589_nm_by_polarisation": {"at 20° from a": 1.88, "at 35° from c": 1.92, "along b": 2.01}, "birefringence_at_long_wavelengths": 0.069, "birefringence_at_589_nm": 0.13, "abbe_number": 15, "onset_of_direct_absorption_at_1_per_μm_eV": 3.14, "onset_above_band_gap_eV": 0.0, "onset_of_direct_absorption_at_10_per_μm_eV": 3.41, "direct_absorption_at_589_nm_per_μm": 0, "efficiency_of_an_ideal_solar_cell_0.5_μm_thick_by_direct_absorption_percent": 3.0}, "ground_state": {"method": "r²SCAN+rVV10", "program": "dft", "energy_above_hull_meV_per_atom": 0, "magnetic_order": "none"}, "notes_on_the_results": {"notes": ["Every transition is moved up by 1.48 eV, which without the coupling would make the least direct gap 3.61 eV, as in HSE06. The coupling narrows r²SCAN's least direct gap by 0.47 eV, to 1.65 eV, which the shift makes 3.14 eV. It narrows r²SCAN's band gap by 0.47 eV, and the same change turns the 3.61 eV in HSE06 into 3.14 eV.", "Some polarisation reaches 1 per μm at 3.14 eV, and at 4.75 eV all of them do, a spread of 1.61 eV. The first polarisation lies at 31° from c and the last at 17° from a, 89° apart.", "Up to 10 eV, the mean ε₂, smoothed by 0.1 eV, has peaks of 1.7 at 3.5 eV, 1.9 at 5.1 eV, 1.3 at 6.3 eV and 3.0 at 8.8 eV.", "Sunlight (AM1.5G) offers 1.2 mA/cm² above the band gap of 3.14 eV, of which a film 500 nm thick on a mirror, with no reflection at its front, absorbs 1.2. With only the radiative loss of a perfect absorber with that gap, a film's efficiency would be 3.0%.", "Without the coupling, by the same functional and shift, absorption would reach 1 per μm at 3.65 eV, which is 0.04 eV above its band gap of 3.61 eV; the spread between polarisations would be 1.41 eV; the index at 589 nm would be 1.93; the Abbe number would be 19.1; a film's efficiency would be 0.7%.", "With an empty 5f shell, the real absorption can begin far under HSE06's gap. UO₃'s begins about 1 eV under it (Wei et al., Chem. Sci. 16, 6744, 2025), and uranyl salts absorb from 2.5 eV (Skrodzki et al., Sci. Rep. 8, 11629, 2018), though our HSE06 gives UO₂F₂ a gap of 5.0 eV. r²SCAN misplaces the f levels of uranium, so the transitions from or to them are unreliable.", "A uranyl group also absorbs light from about 2.5 eV (Skrodzki et al., 2018, Sci. Rep. 8, 11629), by an excitation within the group, which a band gap leaves out."]}, "run_times": {"this_property": ["r²SCAN single point, 2 runs (12 atoms): 6 s (36 k-points) and 13 s (144 k-points) on 4 vCPUs (AMD EPYC).", "r²SCAN single point with band energies (12 atoms, 36 k-points, bands at 97 k-points): 7 s on 16 vCPUs (AMD EPYC).", "r²SCAN single point with band energies (12 atoms, 36 k-points, bands at 21 k-points): 16 s on 4 vCPUs (AMD EPYC).", "HSE06 single point with band energies (12 atoms, 48 k-points, bands at 4 k-points): 1.9 min on 16 vCPUs (AMD EPYC).", "r²SCAN+SOC single point with band energies (12 atoms, 36 k-points, with a search for the band edges over many further k-points): 11 s on 16 vCPUs (AMD EPYC).", "r²SCAN+SOC single point with independent-particle optics (12 atoms, 50 k-points, 1,350-point k-mesh for the optics, 154 empty bands): 13 min on 32 vCPUs (AMD EPYC).", "r²SCAN single point with independent-particle optics (12 atoms, 50 k-points, 1,350-point k-mesh for the optics, 125 bands): 80 s on 16 vCPUs (AMD EPYC).", "r²SCAN single point with independent-particle optics (12 atoms, 60 k-points, 30-point k-mesh for the optics, 125 bands, k·p interpolation between the k-points): 55 s on 4 vCPUs (AMD EPYC).", "Together these used 7.8 vCPU-hours."]}}